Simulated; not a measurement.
{"property": "core-level binding energies and their shifts (XPS)", "surface": "bare monoclinic HfO₂(-111)", "species": "HCOOH (formic acid), adsorbed whole. 2 of its O are each bonded to 1 Hf of the surface; its C is bonded to 1 O of the surface.", "structure_from": "r²SCAN+rVV10 in our DFT code relaxed it, after a search with a learned potential. It's the lowest structure found in which the adsorbate stays whole, but the search also met a lower product of a reaction. In that functional it lies at -1.74 eV from the clean slab and the free adsorbate.", "series": ["Core levels after adsorption of the carboxylic acids, RCOOH, on bare monoclinic HfO₂(-111), changing the group R", "Core levels after adsorption of HCOOH on bare oxides, changing the oxide", "Core levels after adsorption of HCOOH on monoclinic HfO₂(-111), changing how the surface is ended"], "slab": "The slab was cut from the bulk crystal, with 3 trilayers, of which the lowest is held. Its back is bare and relaxed. Here its cell has 74 O, 36 Hf, C and 2 H in all, on 1.31 nm², which makes 0.76 of the added species per nm².", "definition": "A binding energy is the energy that takes one electron out of that atom's core shell, with the other electrons relaxed and the nuclei held, as in the main line of an X-ray photoelectron spectrum (XPS). It counts from the clean face's vacuum level, with the substrate's own lines held where they are on the clean face, as spectra are aligned in practice. A measured spectrum counts from the sample's Fermi level, and so lies several eV lower, so it's the distances between the lines here, the substrate's included, that compare with one. A shift is this line less the other, so that a positive one is a higher binding energy. Its initial-state part is the change in the depth of the shell's Kohn–Sham level without a hole, and its final-state part is the rest, which is negative where the hole is better screened. Satellites, multiplets and vibrations are left out.", "method": "Plane-wave PAW DFT in VASP 6.6.1, in r²SCAN, HSE06 and PBEsol, all on that one structure, with a cutoff of 450 eV, real-space projectors, Gaussian smearing of 0.05 eV, the Γ point, and the Coulomb kernel cut off across the vacuum. The PAW files are O, Hf_sv_GW, C and H. Each energy is the difference of two self-consistent total energies, with and without the hole (ΔSCF). The hole is spherical and has no spin, and the rest of the core is frozen. The runs have no spin. The electron leaves the slab. Our own classical correction turns the thin slab, with a hole in every cell, into a thick solid with one hole. It treats the hole as a charge in a layered dielectric (after Komsa and Pasquarello, Phys. Rev. Lett. 110, 095505, 2013), whose permittivity is the slab's own answer to a field in r²SCAN. With a hole the bands' fillings are held, with few or no empty bands, so VASP's warnings of too few bands and of their order are expected. The energy is minimised until a step gains under 3 meV, or for at most 16 steps (twice, if those still gain over 30), in PBEsol from the ground state's orbitals, and then in each other functional from the last one's. That aims at the state which grows out of the ground state, though where the hole pulls an empty level down, electrons can drift into it. Charges are Bader's, from critic2, and count the hole's own. They're only a rough guide to a shift, since a hole makes its atom's basin swell, and the border between two atoms of one element moves easily. So a species' gain of Bader electrons overstates what the hole draws from the slab, most of all where its atom is bonded to the surface. A bond here is a distance within about 0.4 Å of the sum of two covalent radii.", "scale": "The calculation gives only differences, so each functional is made to match one measured line of each element, which no shift depends on: O 1s at 539.9 eV in H2O gas (as given by Ozaki et al., 2016); C 1s at 290.84 eV in CH4 gas (as given by Wang and Chong, 2025); Hf 4f7/2 at 14.2 eV from the Fermi level in hafnium (as given by the X-Ray Data Booklet), with HSE06 made to match r²SCAN on HfCl4 gas instead. ", "known_errors": "Our lab check was on OH, water and small molecules on oxides, half of them on TiO₂. r²SCAN missed 14 measured shifts between two lines of one element in one sample by 0.30 eV on average, or 11% of their mean size (HSE06 by 0.31 eV and PBEsol by 0.29 eV), and by 1.1 at most, and had the right sign in 14 of the 14 of 0.2 eV or more. It missed 4 distances between lines of unlike elements by 0.34 eV on average, or 0.16% (HSE06 by 0.26 eV and PBEsol by 0.53 eV), and by 0.5 at most. That met our own marks. It had no case like this one, with such a species on this sort of substrate, so these values' errors may be larger. A transition metal's own line in a compound is less sure: r²SCAN missed 6 measured shifts of Ti, Cr, Fe and Co between gases by 0.45 eV on average, or 18% (HSE06 by 0.30 eV). The scale of Hf is set in a metallic crystal, and carries over to other materials less well. On such scales r²SCAN's binding energies of gases were off from measurements by -0.1 to +0.1 eV for Sn, -1.2 to -0.3 eV for Ti, -1.1 to -0.3 eV for Cr, +0.3 to +0.4 eV for Fe and +0.2 to +0.9 eV for Co (at most 0.3%), and no other element was tested. A distance between such a line and another element's has that error too, and shifts between like compounds should be surer. On the molecules by which we chose the PAW files, r²SCAN's shifts differed on average from those of all-electron PySCF, whose whole core relaxes, by 0.03 eV for O (2%; 8 molecules; 0.05 eV in the final-state part alone), 0.05 eV for C (1%; 10 molecules; 0.03 eV in the final-state part alone) and 0.04 eV for Hf (2%; 3 molecules; 0.25 eV in the final-state part alone). In tests on a few insulators and semiconductors, a line moved by 0.03 eV on average and 0.16 at most with the holes twice as far apart, at the same coverage (21 holes, in PBEsol); by 0.03 eV on average and 0.10 at most with a thicker slab (9 holes, in PBEsol); by 0.01 eV on average and 0.08 at most with a finer k-mesh (15 holes, in PBEsol); by 0.03 eV on average and 0.13 at most with a cutoff of 600 eV and exact projectors (9 holes, in r²SCAN). Between our thin slabs of one compound, the distance of the substrate's own lines from each other varies by up to about 0.4 eV (0.7 in SrTiO₃). No shift of a surface species from a free molecule was checked against measurements, and such a one also has the error of the face's vacuum level. The lines are for this coverage, and include the field of the species in the other cells. In three PBEsol tests outside metals, a quarter of the coverage moved a line by 0.14 to 0.37 eV, or 14 to 27% of the species' change to the vacuum level. A line also depends on its structure: bonds 0.02 Å shorter moved one molecule's Hf 4f by 0.22 eV.", "substrate": {"about": "Its own lines are of a hole on one atom near the clean slab's middle, which is only 4 Å under its outermost atoms, moved by their initial-state shifts to the mean of that element's atoms there.", "binding_energy_eV": {"Hf 4f7/2": {"r²SCAN": 21.57, "HSE06": 21.54, "PBEsol": 21.24}, "O 1s": {"r²SCAN": 535.48, "HSE06": 535.48, "PBEsol": 535.65}}, "standard_deviation_of_those_atoms'_levels_in_r²SCAN_eV": {"Hf": 0.1, "O": 0.33}, "electronic_permittivity_in_the_slab's_middle_in_r²SCAN": 4.5, "change_of_the_vacuum_level_from_the_clean_face's_in_r²SCAN_eV": -0.23}, "lines": [{"line": "O 1s", "atom": "O1", "which_is": "O in HCOOH, bonded to C, and to Hf of the surface", "atoms_like_it_with_itself": 1, "bond_lengths_ang": {"C": [1.32], "surface Hf": [2.11]}, "height_over_the_clean_face's_outermost_heavy_atom_ang": 0.6, "binding_energy_eV": {"r²SCAN": 536.36, "HSE06": 536.32, "PBEsol": 536.47}, "shifts": [{"from": "the substrate's own line", "eV": {"r²SCAN": 0.88, "HSE06": 0.83, "PBEsol": 0.81}, "initial-state_part_in_r²SCAN_eV": -0.18, "final-state_part_in_r²SCAN_eV": 1.06}, {"from": "free HCOOH's O bonded to C", "eV": {"r²SCAN": -2.52, "HSE06": -2.55, "PBEsol": -2.5}, "initial-state_part_in_r²SCAN_eV": -0.33, "final-state_part_in_r²SCAN_eV": -2.19}], "in_r²SCAN": {"bader_charge_without_and_with_the_hole_e": [-1.28, -0.73], "species'_gain_of_bader_electrons_with_the_hole": 0.32, "correction_for_the_hole's_images_already_included_eV": 2.4}}, {"line": "C 1s", "atom": "C2", "which_is": "C in HCOOH, bonded to H and 2 O, and to O of the surface", "atoms_like_it_with_itself": 1, "bond_lengths_ang": {"H": [1.1], "O": [1.32, 1.53], "surface O": [1.39]}, "height_over_the_clean_face's_outermost_heavy_atom_ang": 1.0, "binding_energy_eV": {"r²SCAN": 294.35, "HSE06": 294.54, "PBEsol": 294.22}, "shifts": [{"from": "free HCOOH's C bonded to H and 2 O", "eV": {"r²SCAN": -1.38, "HSE06": -1.38, "PBEsol": -1.37}, "initial-state_part_in_r²SCAN_eV": 0.86, "final-state_part_in_r²SCAN_eV": -2.24}], "in_r²SCAN": {"bader_charge_without_and_with_the_hole_e": [1.59, 0.48], "species'_gain_of_bader_electrons_with_the_hole": 0.74, "correction_for_the_hole's_images_already_included_eV": 2.45}}, {"line": "O 1s", "atom": "O3", "which_is": "O in HCOOH, bonded to H and C, and to Hf of the surface", "atoms_like_it_with_itself": 1, "bond_lengths_ang": {"H": [0.96], "C": [1.53], "surface Hf": [2.28]}, "height_over_the_clean_face's_outermost_heavy_atom_ang": 1.2, "binding_energy_eV": {"r²SCAN": 538.24, "HSE06": 538.26, "PBEsol": 538.27}, "shifts": [{"from": "the substrate's own line", "eV": {"r²SCAN": 2.75, "HSE06": 2.78, "PBEsol": 2.61}, "initial-state_part_in_r²SCAN_eV": 1.46, "final-state_part_in_r²SCAN_eV": 1.29}, {"from": "free HCOOH's O bonded to H and C", "eV": {"r²SCAN": -2.52, "HSE06": -2.49, "PBEsol": -2.5}, "initial-state_part_in_r²SCAN_eV": -0.31, "final-state_part_in_r²SCAN_eV": -2.21}], "in_r²SCAN": {"bader_charge_without_and_with_the_hole_e": [-1.16, -0.8], "species'_gain_of_bader_electrons_with_the_hole": 0.27, "correction_for_the_hole's_images_already_included_eV": 2.47}}, {"line": "Hf 4f7/2", "atom": "Hf4", "which_is": "surface Hf bonded to 6 O, and to O of the species", "atoms_like_it_with_itself": 2, "bond_lengths_ang": {"O": [2.1, 2.11, 2.13, 2.18, 2.18, 2.26], "species O": [2.11]}, "height_over_the_clean_face's_outermost_heavy_atom_ang": -1.3, "binding_energy_eV": {"r²SCAN": 21.62, "HSE06": 21.61, "PBEsol": 21.28}, "shifts": [{"from": "the substrate's own line", "eV": {"r²SCAN": 0.05, "HSE06": 0.07, "PBEsol": 0.05}, "initial-state_part_in_r²SCAN_eV": -0.06, "final-state_part_in_r²SCAN_eV": 0.11}], "in_r²SCAN": {"bader_charge_without_and_with_the_hole_e": [2.67, 2.8], "range_of_the_like_atoms'_initial-state_shifts_from_this_one_eV": [0.0, 0.21], "correction_for_the_hole's_images_already_included_eV": 2.18}}, {"line": "O 1s", "atom": "O5", "which_is": "surface O bonded to 2 Hf, and to C of the species", "atoms_like_it_with_itself": 1, "bond_lengths_ang": {"Hf": [2.1, 2.22], "species C": [1.39]}, "height_over_the_clean_face's_outermost_heavy_atom_ang": 0.0, "binding_energy_eV": {"r²SCAN": 536.69, "HSE06": 536.69, "PBEsol": 536.8}, "shifts": [{"from": "the substrate's own line", "eV": {"r²SCAN": 1.2, "HSE06": 1.21, "PBEsol": 1.15}, "initial-state_part_in_r²SCAN_eV": 0.36, "final-state_part_in_r²SCAN_eV": 0.84}], "in_r²SCAN": {"bader_charge_without_and_with_the_hole_e": [-1.26, -0.74], "correction_for_the_hole's_images_already_included_eV": 2.32}}], "agreement_of_the_functionals": {"shifts_whose_sign_they_agree_on": 6, "shifts_whose_sign_they_disagree_on": 0, "other_shifts_within_0.1_eV_of_zero_in_one_or_more": 1, "their_mean_span": "0.06 eV, or 4% of the shifts' mean size"}, "clean_face's_top_atoms'_binding_energies_in_r²SCAN_eV": ["O bonded to 2 Hf, 0.0 Å deep: 534.35", "Hf bonded to 6 O, 1.4 Å deep: 21.67", "O bonded to 3 Hf, 0.5 Å deep: 535.17", "Hf bonded to 7 O, 1.4 Å deep: 21.33", "O bonded to 4 Hf, 2.2 Å deep: 535.37", "O bonded to 3 Hf, 1.0 Å deep: 535.04", "O bonded to 3 Hf, 2.5 Å deep: 535.28"], "structure": {"about": "In Å, with z along the outward normal. The atoms with lines are numbered, and the rest of the species and the slab's nearest atoms follow.", "cell_ang": [[11.87, 0.0, 0.0], [-4.945, 11.033, 0.0], [0.0, 0.0, 21.0]], "atoms": ["O1 0.00 0.00 0.00", "C2 -0.74 -1.03 0.36", "O3 -2.21 -0.66 0.58", "Hf4 0.38 0.86 -1.89", "O5 -0.99 -2.00 -0.62", "H -2.29 0.25 0.90", "H -0.42 -1.49 1.29", "Hf -0.05 -3.02 -2.19", "O -1.64 0.34 -2.04", "O 0.86 -1.07 -2.58", "O -0.72 2.67 -1.61", "O 1.59 2.48 -2.70", "O 2.44 0.51 -1.26", "Hf -2.85 -1.20 -1.54", "O 0.07 0.88 -4.12", "O -1.86 -2.22 -3.03", "O -3.93 0.70 -1.07", "O -1.30 -4.59 -1.63", "O 1.72 -3.07 -1.09", "O -3.95 -3.12 -1.14", "Hf -2.72 2.17 -1.86", "Hf 1.21 -0.92 -4.65", "Hf 2.92 -1.49 -1.78", "Hf 3.49 2.41 -1.54", "Hf 0.51 4.35 -2.03", "Hf 1.36 2.47 -4.86"]}, "run_times": ["the ground state of a slab in VASP, in PBEsol and then r²SCAN and then HSE06, with its answer to a field (113 atoms): 3,898 s on 16 vCPUs (AMD EPYC).", "a core hole of a slab in VASP, in PBEsol and then r²SCAN and then HSE06, 5 runs (113 atoms): 1,926 to 2,971 s each on 16 vCPUs (AMD EPYC, Intel Xeon)."]}